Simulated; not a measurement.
{"formula": "La2NiMnO6", "space_group": "Fm-3m", "property": "magnetic ground state among collinear orders", "method": {"name": "r²SCAN+U (U = 2.4 eV on Ni and 1.7 eV on Mn)", "program": "dft", "known_error": "On oxides and halides with a U in our tests, it told rightly whether a magnet has a net moment or is an antiferromagnet in 158 of 184, missed measured ordered moments by 0.3 μB on average, and gave an order to 10 of 11 that really have none. Its competing phases and elements may have used any of our builds. Put on one zero, their energies agreed within 0.13 meV per atom in nine of ten, but about one magnetic run in fifty ended in another state."}, "notes": ["The moments are spins alone, and a site's is that within a sphere whose radius is about 0.4 of its atom's shortest bond.", "In our tests on oxides, the gap in r²SCAN with a U missed measured ones by 0.5 eV on average, and was about as often too wide as too narrow."], "caution": "Some of these results are doubtful; see the notes after them.", "values": {"magnetic_order": "ferromagnetic", "kind_of_order_is_decided_in_this_method": true, "net_moment_μB_per_formula_unit": 5.0, "magnetisation_T": 0.51, "site_moments_μB": {"Ni": 1.61, "Mn": 2.72}, "list_of_orders": [{"order": "parallel spins", "energy_meV_per_magnetic_atom": 0}, {"order": "spins opposed in 1/6 of the Mn–Ni pairs at 3.86 Å", "energy_meV_per_magnetic_atom": 20}, {"order": "spins opposed in 1/4 of the Mn–Ni pairs at 3.86 Å", "energy_meV_per_magnetic_atom": 38}, {"order": "spins opposed in 1/3 of the Mn–Ni pairs at 3.86 Å", "energy_meV_per_magnetic_atom": 53}, {"order": "Mn opposed to Ni (spins opposed in all of the Mn–Ni pairs at 3.86 Å)", "energy_meV_per_magnetic_atom": 164}]}, "measured": ["Measured on La2MnNiO6 (P21/c): net moment 0.495 μB/atom (roughly, at 5 K, from the saturation magnetisation, on a polycrystal).", "Measured on La2NiMnO6 (double perovskite): ordered moment 1.9 μB (ceramic, for Ni, neutron diffraction).", "Measured on La2NiMnO6 (double perovskite): ordered moment 3 μB (ceramic, for Mn, neutron diffraction).", "Measured on La2MnNiO6 (cation-ordered double perovskite, P21/c): saturation moment per atom 0.45 μB (powder, 5 K, magnetometry).", "Measured on La2NiMnO6 (B-site ordered monoclinic double perovskite, P21/c): saturation moment per atom 0.425 μB (ceramic, 10 K, SQUID-VSM magnetometry).", "Measured on La2NiMnO6 (double perovskite, P21/c): saturation moment per atom 0.496 μB (ceramic, low temperature)."], "structure": {"cell": {"a": 7.716}, "sites": [["La", "8c", 0.25, 0.25, 0.25], ["Ni", "4a", 0, 0, 0], ["Mn", "4b", 0.5, 0.5, 0.5], ["O", "24e", 0.2564, 0, 0]], "relaxed_in": "r²SCAN+U (U = 2.4 eV on Ni and 1.7 eV on Mn)", "starting_structure": "a calculated one from the Open Quantum Materials Database"}, "ground_state": {"method": "r²SCAN+U", "program": "dft", "energy_above_hull_meV_per_atom": 34}, "notes_on_the_results": {"notes": ["By their coarse meshes of k-points, the list's energies can be several meV off.", "The crystal lies 34 meV per atom above another structure of this formula, one from the Materials Project in space group P2_1/c.", "The pairs that O bridges at over 140° are Mn–O–Ni at 3.86 Å (180°).", "This is the lowest state found from eight collinear starts. The list's distances and energies, per Ni or Mn atom, are from rougher runs with fewer k-points, on the structure relaxed from parallel spins. With the two compared states relaxed and with the full k-points, the best other state of short period (spins opposed in 1/3 of the pairs at 3.86 Å) lies 52 meV per Ni or Mn atom higher. An order that turns over less often, as with two layers up and two down, or unevenly, as with one spin in four, lies closer to parallel spins, at +20 meV per Ni or Mn atom with the full k-points, but isn't counted as the best other state. At least one more order whose period is longer than the shortest in its direction lies closer too, and isn't counted either. The list leaves out further states, from +63 up."]}}